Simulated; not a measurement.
{"formula": "CaLa2B10O19", "space_group": "C2", "property": "quasiparticle band gap", "method": {"name": "G₀W₀ from r²SCAN, without phonons or spin–orbit coupling, but for the values that name the coupling", "program": "dft", "known_error": "In our tests on 11 crystals to which it gave over 7 eV, G₀W₀ from r²SCAN missed the measured band gap by 0.45 eV on average and by up to 0.9, and was too wide in all five oxides and too narrow in three of four fluorides."}, "notes": ["r²SCAN puts the empty f levels of La among the d levels and mixes the two, which GW on fixed orbitals can't undo. Where those states form the conduction bottom, the gap can come out too wide. In our tests on eleven such crystals, a start from HSE06 gave from 0.7 eV less to 0.5 more than one from r²SCAN, and 0.2 less in the median, where in other wide gaps it gives 0.2 to 0.5 more.", "For the gap with spin–orbit coupling, each band edge is moved as the coupling moves it in r²SCAN.", "G₀W₀'s conduction bottom may be another state than r²SCAN's. So any part of the coupling's effect that comes from lowering that bottom, and not from raising the valence top, may not apply.", "Excitons absorb light below this gap: by some tens of meV in a covalent semiconductor, by up to several tenths of an eV in an oxide, and by 1 to 4 eV where molecular ions or separate groups, such as NO₂⁻ or VO₄³⁻, hold them.", "The DFT code gives the quasiparticle levels, and our own scripts extrapolate them in plane waves and k-points and interpolate them onto a denser mesh of k-points.", "Coordinates of k are in the reciprocal axes of the conventional cell."], "caution": "Some of these results are doubtful; see the notes after them.", "structure": {"cell": {"a": 11.046, "b": 6.572, "c": 9.118, "beta": 91.44}, "sites": [["Ca", "2a", 0, -0.0035, 0], ["La", "4c", 0.1625, 0.184, 0.6417], ["B", "4c", 0.0384, 0.5083, 0.3383], ["B", "4c", 0.0663, 0.877, 0.3735], ["B", "4c", 0.1151, 0.7452, 0.7706], ["B", "4c", 0.1726, 0.1973, 0.2916], ["B", "4c", 0.2325, 0.2059, 0.0285], ["O", "2b", 0, 0.9503, 0.5], ["O", "4c", 0.0164, 0.8937, 0.7539], ["O", "4c", 0.0708, 0.3088, 0.366], ["O", "4c", 0.0728, 0.5389, 0.7231], ["O", "4c", 0.1104, 0.6629, 0.3872], ["O", "4c", 0.1451, 0.1838, 0.1354], ["O", "4c", 0.1488, 0.7398, 0.9273], ["O", "4c", 0.1772, 0.997, 0.363], ["O", "4c", 0.1943, 0.1853, 0.8886], ["O", "4c", 0.2164, 0.8092, 0.6809]], "relaxed_in": "r²SCAN", "starting_structure": "a measured one from the Crystallography Open Database"}, "values": {"band_gap_eV": 9.13, "gap_type": "direct, or nearly so", "valence_top_at": "Γ", "conduction_bottom_at": "Γ", "least_direct_gap_eV": 9.13, "numerical_error_eV": 0.1, "quasiparticle_weight_at_valence_top": 0.8, "quasiparticle_weight_at_conduction_bottom": 0.87, "gap_between_the_same_states_in_r²SCAN_eV": 6.74, "gap_between_the_same_states_with_bare_exchange_eV": 16.3, "band_gap_with_spin_orbit_eV": 9.06, "least_direct_gap_with_spin_orbit_eV": 9.06}, "measured": ["Measured: band gap 8.3 eV."], "ground_state": {"method": "r²SCAN", "program": "dft", "energy_above_hull_meV_per_atom": 0, "band_gap_eV": 5.37, "magnetic_order": "none"}, "notes_on_the_results": {"notes": ["Other k-points, in another valley or along a flat band, lie so near an edge in energy that whether the gap is direct is too close to tell. Taken at face value, the valence band is 0.02 eV lower at the zone-boundary point k = (0, 0, 0.5) than at Γ.", "In r²SCAN the conduction-band bottom lies elsewhere, at the zone-boundary point k = (1, 0, 0). G₀W₀ puts the band there 0.47 eV above its own bottom.", "G₀W₀ changes the order of the bands at the bottom's k-point: another state there starts 1.35 eV lower in r²SCAN, but G₀W₀ lifts it further.", "On 24 k-points, with the screening and the empty bands cut off at 100 eV, G₀W₀'s gap is an unconverged 8.48 eV. Extrapolating the mesh, from 12 and 24 points, changes that by 0.00 eV. Extrapolating the basis, by runs with harder PAW files and cutoffs of up to 260 eV on a coarser mesh, and by a remainder that is fitted to higher cutoffs in small cells, changes it by +0.65 eV. The numerical error is about ±0.10 eV, mostly from the basis.", "Leaving out phonons usually makes so wide a gap wider than the real one, but G₀W₀ itself can fall short here, and the two errors then partly cancel: against measured gaps with the phonons' narrowing removed, G₀W₀ from r²SCAN was 0.3 eV too narrow in MgO and 0.9 in LiF."]}, "run_times": {"this_property": ["G₀W₀@r²SCAN quasiparticle energies with their ground state, 3 runs (32 atoms): from 40 s (12 k-points, 839 bands, 100 eV screening cutoff) to 2.0 min (24 k-points, 839 bands, 100 eV screening cutoff) on 16 vCPUs (AMD EPYC), summing to 3.5 min.", "G₀W₀@r²SCAN quasiparticle energies with their ground state, 2 runs (32 atoms, 4 k-points): 33 s (839 bands, 100 eV screening cutoff) and 37 s (896 bands, 105 eV screening cutoff) on 4 vCPUs (AMD EPYC).", "G₀W₀@r²SCAN quasiparticle energies with their ground state (32 atoms, 4 k-points, 3,238 bands, 260 eV screening cutoff): 78 s on 60 vCPUs (Intel Xeon).", "r²SCAN single point with band energies (32 atoms, 36 k-points, bands at 8 k-points): 9 s on 16 vCPUs (AMD EPYC).", "r²SCAN single point with band energies (32 atoms, 36 k-points, bands at 1 k-point): 20 s on 4 vCPUs (AMD EPYC).", "r²SCAN+SOC single point with band energies (32 atoms, 36 k-points, with a search for the band edges over many further k-points): 37 s on 16 vCPUs (AMD EPYC).", "Together these used 2.5 vCPU-hours."]}}